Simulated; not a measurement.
{"title": "Diffusion of Co through Mo₃Si, by Mo vacancies", "series": ["Co in silicides, on a metal's site", "Guests in Mo₃Si, on the Mo site"], "method": "Plane-wave PAW DFT in our DFT code, in a neutral periodic cell of the ideal crystal, of fixed size, at 0 K, with no zero-point energy or spin–orbit coupling. The learned potential PET-MAD-S 1.6 proposed starting structures, and gives none of the values. r²SCAN relaxed them with quicker settings: a 2×2×2 k-mesh, a smearing of 0.2 eV, coarser grids, larger cores for a host's late metals, and plane waves that fade out around 390 eV. r²SCAN's energies are single points at those structures, on a 5×5×5 mesh (interpolated from a coarser one) with that cutoff at 510 eV and a search for lower electronic and magnetic states, and are extrapolated from a smearing of 0.1 eV to none. PBEsol, RPBE and optB86b-vdW gave single points on the coarse mesh, with spin only where r²SCAN has moments and with those structures stretched to each one's own lattice, and take r²SCAN's correction for the mesh.", "search": "The potential found 10 forms and tried 57 paths between them. r²SCAN then made 12 relaxations, screened the saddles that could matter by single points, and made 5 climbing-image elastic bands, from bent starts. No saddle's vibrations were calculated. The search allows one vacancy, within 4.6 Å of the guest, and at most one host atom on a wrong site, so it leaves out clusters of vacancies. This is diffusion through the perfect lattice, while in a real film grain boundaries are often much faster.", "definitions": "The migration barrier is the highest saddle of the lowest path found on which the guest can travel without end, over the defect's lowest form. The pair has to travel as a whole, so the vacancy must also get round the guest, or leave it and come back. A binding energy is positive where the two attract. The activation energies are the highest saddle over the lone guest on its site, with and without the cost of making the vacancy, and hold at low temperature while few guests are paired. But where a vacancy costs less than the binding energy, most guests on these sites are paired in equilibrium, so the one with equilibrium vacancies counts from the pair, and equals the migration barrier. Clusters aren't allowed for. A guest that prefers another sort of site has to pay that difference too. A removed host atom goes to a reservoir at either of two limits. Each is where the host meets that pure element (body-centred cubic Mo; diamond-cubic Si) or, if that comes first, where the other element's vacancies cost nothing. Each method has its own limits, which are named as in r²SCAN. These are outer bounds, which ignore antisites, the host's other compounds and any that the guest would form. A relaxation volume is by how much the defect would swell a free crystal, and directions are on the conventional cell's three axes.", "known_errors": "Against measurements, the main method's activation energies with equilibrium vacancies, taken at a pure element's chemical potential or midway between the two and not at these records' narrower limits, were 51% off on average (2.25 eV, and at worst 101% too high, for Mo in MoSi₂) for 10 cases in TiC, ZrC, NbC, NiAl, MoSi₂, TiSi₂, CoSi₂ and TiN, and 9 were too high. That misses our mark for the values. The other functionals erred alike. The cell's size and the search's limits explain a part. The rest, which wasn't tested, is probably that real samples are off stoichiometry, and diffuse by clusters of defects or along boundaries. So diffusion in a real film may be many decades faster. The barrier wasn't checked apart from the other terms. In tests, a final mesh 1.6 times as dense moved 9 barriers by 0.01 eV on average (0.4% of their size, and 0.03 eV at most), and 21 vacancies' formation energies by 0.03 eV on average (1.4% of their size, and 0.13 eV at most). Cells of twice the size moved 14 barriers by 0.09 eV on average (3.0% of their size, and 0.39 eV at most), and 12 vacancies' formation energies by 0.07 eV on average (2.3% of their size, and 0.29 eV at most). VASP in our DFT code's place moved 7 barriers by 0.01 eV on average (0.3% of their size, and 0.02 eV at most), and 4 vacancies' formation energies by 0.01 eV on average (0.3% of their size, and 0.02 eV at most). The search can miss a lower path or form. Of 53 routes that a test searched again, twice as hard and with other potentials, 4 ended with a saddle or a resting form over 0.1 eV lower, and 2 with one that much higher, by up to 23% of the barrier. Binding energies are less sure in proportion. The denser mesh moved 7 of them by 0.03 eV on average (9% of their size, and 0.06 eV at most), and the larger cells moved 10 by 0.04 eV (10%, and 0.14 eV at most).", "doubts": ["Some of these results are doubtful; see the notes after them."], "host": {"name": "Mo₃Si", "structure": "Cr₃Si type (A15)", "space_group": "Pm-3n (223)", "r²SCAN lattice constants, Å": [4.884, 4.884, 4.884], "r²SCAN bulk modulus, GPa": 264, "supercell": "128 sites, at least 13.81 Å from their images", "formation energy, eV per atom": {"r²SCAN": -0.33, "PBEsol": -0.37, "RPBE": -0.31, "optB86b-vdW": -0.31}, "r²SCAN mean Bader charges, e": {"Mo": 0.2, "Si": -0.62}, "r²SCAN chemical potentials, in eV from the pure elements'": {"Mo-rich": {"Mo": 0.0, "Si": -1.32}, "Si-rich": {"Mo": -0.44, "Si": 0.0}}}, "values": {"migration barrier, eV": {"r²SCAN": 2.19, "PBEsol": 2.09, "RPBE": 1.94, "optB86b-vdW": 1.95}, "vacancy's formation energy, eV": {"against pure Mo": {"r²SCAN": 2.22, "PBEsol": 2.33, "RPBE": 2.03, "optB86b-vdW": 2.16}, "Mo-rich": {"r²SCAN": 2.22, "PBEsol": 2.33, "RPBE": 2.03, "optB86b-vdW": 2.16}, "Si-rich": {"r²SCAN": 1.78, "PBEsol": 1.83, "RPBE": 1.62, "optB86b-vdW": 1.75}}, "activation energy with equilibrium vacancies, eV": {"Mo-rich": {"r²SCAN": 4.21, "PBEsol": 4.17, "RPBE": 3.74, "optB86b-vdW": 3.87}, "Si-rich": {"r²SCAN": 3.77, "PBEsol": 3.68, "RPBE": 3.34, "optB86b-vdW": 3.47}}, "binding energy of the lowest pair, eV": {"r²SCAN": 0.2, "PBEsol": 0.25, "RPBE": 0.23, "optB86b-vdW": 0.24}, "activation energy at a fixed concentration of vacancies, eV": {"r²SCAN": 1.99, "PBEsol": 1.84, "RPBE": 1.72, "optB86b-vdW": 1.71}, "r²SCAN binding energy of a pair 4.57 Å apart, partly with the quicker settings, eV": 0.05, "the path's highest hop that moves the guest": {"in which": "the guest moves 3.09 Å", "its top over the lowest pair, eV": {"r²SCAN": 1.25, "PBEsol": 1.28, "RPBE": 1.16, "optB86b-vdW": 1.18}}, "directions": "That barrier is for travel in all three dimensions.", "agreement": "r²SCAN, PBEsol, RPBE and optB86b-vdW put the migration barrier from 1.94 to 2.19 eV, a spread of 11% of r²SCAN's value."}, "rates": {"about": "Each is log₁₀ of a rate in s⁻¹, as ν exp(−E/kT) with that functional's energy. ν is 3.5 THz, the frequency in a sine-shaped well of the limiting hop's r²SCAN height, length and mass. That leaves out the entropy and the number of equivalent hops, which can add two or more decades, and an error of 0.1 eV is 0.75 decades at 400 °C.", "one pair's passages over the highest saddle": {"100 °C": {"r²SCAN": -17.1, "PBEsol": -15.7, "RPBE": -13.7, "optB86b-vdW": -13.8}, "400 °C": {"r²SCAN": -3.9, "PBEsol": -3.1, "RPBE": -2.0, "optB86b-vdW": -2.1}, "800 °C": {"r²SCAN": 2.2, "PBEsol": 2.7, "RPBE": 3.4, "optB86b-vdW": 3.4}}}, "the lowest form, in r²SCAN": {"form": "The guest is on a site of Mo, 0.06 Å from its centre. Empty site: Mo (3.0 Å from the guest).", "guest's nearest atoms' distances, Å": {"Mo": [2.43, 2.43, 2.92, 2.92, 2.95, 2.96, 2.96, 2.98, 3.02], "Si": [2.64, 2.64, 2.65, 2.78]}, "guest's Bader charge, e": -0.12, "guest's Bader volume, Å³": 12.4, "guest's moment, μB": 1.36, "relaxation volume, Å³": -9.6, "guest's moment in the other methods, μB": {"PBEsol": 0.0, "RPBE": 0.0, "optB86b-vdW": 0.0}, "atoms around the guest (x y z from it, Å)": "Mo 2.43 0.00 0.06; Mo -2.43 0.02 0.07; Si -1.21 0.00 -2.34; Si 1.18 -2.36 0.07; Si 1.19 2.36 0.10; Si -1.22 0.03 2.50; Mo 1.20 -1.01 2.46; Mo 1.21 1.22 -2.37; Mo 1.21 -1.22 -2.39; Mo -1.24 -2.42 -1.16; Mo -1.23 2.43 -1.16; Mo -1.24 -2.38 1.28; Mo -1.24 2.44 1.28"}, "the highest saddle, in r²SCAN": {"on a hop in which": "an atom of Mo moves 2.99 Å", "that atom's nearest atoms' distances, Å": {"Si": [2.42, 2.42], "Mo": [2.56, 2.56, 2.83, 2.84, 3.13], "Co": [2.59]}, "guest's nearest atoms' distances, Å": {"Si": [2.42, 2.42], "Mo": [2.42, 2.42, 2.59, 2.64, 2.65, 2.91, 2.91, 2.99, 2.99]}, "guest's Bader charge, e": -0.38, "guest's Bader volume, Å³": 11.8, "guest's moment, μB": 1.16, "relaxation volume, Å³": -7.4, "guest's moment in the other methods, μB": {"PBEsol": 0.0, "RPBE": 0.0, "optB86b-vdW": 0.0}, "atoms around the guest (x y z from it, Å)": "Si -1.20 0.35 -2.07; Si 1.21 -2.07 0.35; Mo -2.36 0.35 0.40; Mo 2.36 0.40 0.35; Mo 0.02 1.83 1.84; Mo -1.24 -2.15 -0.90; Mo 1.24 -0.90 -2.15; Mo -1.24 -2.12 1.55; Mo 1.25 1.55 -2.12; Mo -1.14 2.69 -0.61; Mo 1.15 -0.62 2.69; Si -1.38 0.18 2.92; Si 1.39 2.92 0.17"}, "path": {"about": "Energies here are r²SCAN's with the quicker settings, over form A, which is the lowest with the final ones. These hops can be repeated without end, and each round advances the guest by 2.44 Å along [0 1 0] on average.", "forms": {"A": {"energy, eV": 0.0, "form": "The guest is on a site of Mo, 0.06 Å from its centre. Empty site: Mo (3.0 Å from the guest)."}}, "hops": [{"from": "A", "to": "A", "in which": "an atom of Mo moves 2.99 Å", "top, eV": 2.15}, {"from": "A", "to": "A", "in which": "the guest moves 3.09 Å", "top, eV": 1.24}, {"from": "A", "to": "A", "in which": "an atom of Mo moves 2.99 Å", "top, eV": 2.15}, {"from": "A", "to": "A", "in which": "an atom of Mo moves 2.03 Å", "top, eV": 1.17}]}, "notes_on_the_results": {"doubts": ["A host atom's hop limits the path, and atoms can take wrong sites well under its top. Cycles with two host atoms on wrong sites weren't tried, so the barrier is an upper bound."]}, "run_times": ["r²SCAN relaxation of the perfect supercell, in our DFT code (128 atoms): 153 s on 16 vCPUs (Intel Xeon).", "r²SCAN single points at the full cutoff, on the fine mesh with a search for lower electronic states, and on the coarse mesh, in our DFT code, 7 runs (127 to 128 atoms): 40 to 48 s each on one H100.", "single points in PBEsol, RPBE, optB86b-vdW, in our DFT code, 4 runs (127 to 128 atoms): 13 to 170 s each on one H100.", "relaxations of a reference crystal or molecule in each functional, in our DFT code, 8 runs (1 to 8 atoms): 6 to 30 s each on 8 vCPUs (AMD EPYC).", "a search for forms and paths with the learned potential PET-MAD-S 1.6, which only proposes structures (127 atoms): 900 s on 8 vCPUs (Intel Xeon).", "a stretch of the search for the lowest path, which is many r²SCAN relaxations and elastic bands, in our DFT code (127 atoms): 447 s on one H100.", "a search for single sites' forms with the learned potential PET-MAD-S 1.6, which only proposes structures, 2 runs (127 to 128 atoms): 118 to 691 s each on 4 vCPUs (AMD EPYC, Intel Xeon).", "r²SCAN relaxations of one site, in our DFT code, 2 runs (127 to 128 atoms): 131 to 570 s each on 8 vCPUs (AMD EPYC, AMD EPYC 9755)."]}